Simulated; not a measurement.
{"formula": "PtSi", "space_group": "Pnma", "property": "Raman spectrum", "method": {"name": "harmonic modes at Γ, from force constants by perturbation theory in r²SCAN", "program": "The DFT code, with our own scripts for the modes and their symmetries", "known_error": "In our tests on 8 metals, half of 23 measured Raman lines were met within 2.1%, but three were 13 to 15% off."}, "notes": ["The lines' areas aren't calculated.", "The k-points can move a metal's low modes far: in our tests a denser mesh raised one by half in one metal, and made a large imaginary one real in another.", "The values leave out spin–orbit coupling."], "caution": "Some of these results are doubtful; see the notes after them.", "values": {"lines_allowed_by_symmetry": 12, "strongest_line_cm-1": null, "strongest_line_percent_of_area": null, "strongest_line_efficiency_1e-9_per_cm_per_sr": null, "total_efficiency_1e-9_per_cm_per_sr": null, "lines": [{"frequency_cm-1": 81, "symmetry": "Ag", "kinetic_energy_and_motion": "Pt 100%"}, {"frequency_cm-1": 139, "symmetry": "Ag", "kinetic_energy_and_motion": "Pt 96%"}, {"frequency_cm-1": 254, "symmetry": "Ag", "kinetic_energy_and_motion": "Si 98%; stretches Pt–Si"}, {"frequency_cm-1": 290, "symmetry": "B1g", "kinetic_energy_and_motion": "Si 93%; stretches Pt–Si"}, {"frequency_cm-1": 304, "symmetry": "B2g", "kinetic_energy_and_motion": "Si 98%; stretches Pt–Si"}, {"frequency_cm-1": 305, "symmetry": "B3g", "kinetic_energy_and_motion": "Si 94%; stretches Pt–Si"}, {"frequency_cm-1": 353, "symmetry": "Ag", "kinetic_energy_and_motion": "Si 98%; stretches Pt–Si"}, {"frequency_cm-1": 408, "symmetry": "B2g", "kinetic_energy_and_motion": "Si 97%; stretches Pt–Si"}], "other_lines_cm-1": [69, 92, 147, 157], "optical_modes_by_where_symmetry_allows_them": {"Raman": "4Ag + 2B1g + 4B2g + 2B3g", "infrared": "3B1u + B2u + 3B3u", "neither Raman nor infrared": "2Au"}}, "structure": {"cell": {"a": 5.614, "b": 3.609, "c": 5.955}, "sites": [["Pt", "4c", 0.0065, 0.25, 0.194], ["Si", "4c", 0.3219, 0.25, 0.9176]], "relaxed_in": "r²SCAN", "starting_structure": "a measured one from the Crystallography Open Database"}, "ground_state": {"method": "r²SCAN", "program": "dft", "energy_above_hull_meV_per_atom": 0, "magnetic_order": "none"}, "notes_on_the_results": {"notes": ["Of the 12 lines, 8 are described in full.", "In r²SCAN the crystal has no gap, so any laser would be in resonance.", "The lowest frequency is too near zero to tell whether the crystal would distort, since for such a vibration a real one under 35 cm⁻¹ can't be told from an imaginary one.", "An imaginary mode, Au at 28i cm⁻¹, isn't Raman-active, and so isn't among the lines.", "Its harmonic spectrum, by frozen waves, has a mode of 29i cm⁻¹ at Γ, so the crystal may distort at 0 K, and all of this is for the undistorted structure."]}, "run_times": {"this_property": ["r²SCAN DFPT Γ-point phonons with their ground state (8 atoms, 756 k-points): 3.9 min on 16 vCPUs (AMD EPYC)."]}}